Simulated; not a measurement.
{"material": "amorphous SiO₂/largely crystalline HfO₂ with an oxide layer of 75% Zr and 25% B", "family": "dipole layers between amorphous silica and largely crystalline hafnia", "design": {"dopant": "B", "codopant": "Zr", "share": 75}, "added_cations_1e14_per_cm2": {"B": 1.81, "Zr": 5.44}, "method": "Learned potentials made this structure. NEP89 quenched the two films, and PET-MAD relaxed them, and then, with every mass set to 25 u, melted the middle of the stack at 5000 K, held it at 3200 K for 4.5 ps, cooled it to 1400 K in 9 ps and then to 100 K, and relaxed it. r²SCAN at 500 eV (PAW, Γ point, dipole correction) then relaxed it for up to 12 steps, towards 0.12 eV/Å. Atoms tagged 0 stayed where the potentials put them, and those tagged 2 moved as one body. The undoped stacks' and crystalline oxides' values were calculated beforehand in the DFT code, with the same PAW files. A threshold shift is the vacuum step of a blank, which is the same stack with a layer of HfO₂, less this stack's.", "check_against_measurements": "This method missed its check: for six elements, differences between mean shifts were 0.32 V off, where 0.25 was allowed and predicting no change gives 0.44. That supports a large change's direction, and not its size. The other quantities are unchecked. No measured shift was compared for B. No measured shift was compared for Zr.", "limits": "There is no silicon channel, gate metal or fixed charge, and the layer was put at the interface by hand. The potentials have no explicit long-range electrostatics. PET-MAD's energies favour large dipoles more than r²SCAN's do, so it probably exaggerates differences between layers. The slab's free faces can set its gap. The melt's height is fixed by an assumed volume for each oxide, which the added thickness mostly repeats.", "note": "This is one small glass. Its step scatters from glass to glass by 0.6 to 1.2 V, depending on the layer, so only the mean of many is a prediction. A state's shares are as the DFT code divides it among the atoms, and another division would give other shares.", "zero_of_the_shifts": "The blank only adds HfO₂ to HfO₂, which should shift nothing, yet its vacuum step lies 0.26 ± 0.05 V from that of the stack with no layer, for an unknown cause. So the zero of these shifts is unsure by about that much, and those from the blank were mostly more negative than the measured ones. This layer's mean shift is negative from the blank and positive from the stack with no layer, so the calculation doesn't show which way it moves a threshold.", "threshold_shift_of_all_cells_V": {"mean": -0.106, "standard_error": 0.074, "cells": 128, "mean_from_the_stack_with_no_layer": 0.158}, "r2SCAN": {"vacuum_step_hafnia_less_silica_eV": -0.247, "slab_gap_eV": 3.546, "highest_filled_state_shares": {"O": 0.95, "Si": 0.0, "Hf": 0.05, "Zr": 0.0, "B": 0.0}, "lowest_empty_state_shares": {"O": 0.32, "Si": 0.01, "Hf": 0.04, "Zr": 0.62, "B": 0.01}, "threshold_shift_V": -1.398, "largest_force_left_eV_per_angstrom": 0.159, "dopants": {"B": {"effective_coordination_number": 2.99, "oxygen_bond_angstrom": 1.37, "share_of_its_oxygens_on_Si": 0.33, "share_of_its_oxygens_on_Hf": 0.33}, "Zr": {"effective_coordination_number": 5.02, "oxygen_bond_angstrom": 2.07, "share_of_its_oxygens_on_Si": 0.32, "share_of_its_oxygens_on_Hf": 0.71}}, "Si_O_Si_bridges": 43, "oxygens_on_one_Si": 11, "O_O_bonds": 0}, "structure_from_the_learned_potentials": {"cell_angstrom": [10.5, 10.5, 29.0], "elements": "O O O O O O Si Si Si O O O Si O Si Si Si Si O O O O O Si O O O Si O O Si O O O Si O O O Si O O Si O O O O O Si Si O Si O O O O O Si O O Si O Si O Si Si Si O O Si O O O O Hf Hf O Hf Hf O O Hf O O O Hf O O O O O O O Hf O Hf O O O O O Hf Hf O O O Hf Hf Hf O Hf O Hf O O O Hf O Hf O O O O O Hf O O O O O Hf O O Hf O Hf O O O Hf O O Hf Hf O Zr Zr O O O Zr O O O Zr B O O O Zr O O Zr O O B O O", "tags": "11001100000011010001100001110101101101101100000100001011100001010101011112222112122221212122212121222122211211112112121221211112221211111111221211111111111111111111111", "positions_angstrom": [[10.456, 5.892, 12.229], [4.419, 6.56, 10.787], [2.245, 6.961, 5.934], [9.739, 0.756, 5.147], [0.2, 1.412, 10.711], [6.805, 10.21, 10.288], [4.377, 3.445, 6.715], [8.325, 4.834, 6.495], [2.793, 5.748, 6.862], [3.972, 4.904, 6.083], [1.731, 2.239, 8.785], [9.006, 8.667, 5.475], [3.336, 9.655, 11.033], [3.938, 3.25, 13.769], [6.05, 4.673, 8.723], [7.591, 0.26, 11.586], [5.438, 9.182, 6.551], [8.047, 7.608, 6.272], [8.058, 1.578, 6.918], [2.423, 2.575, 11.484], [1.969, 6.043, 10.597], [2.16, 9.079, 7.684], [0.265, 2.458, 6.724], [9.608, 6.411, 8.506], [4.755, 3.789, 8.275], [6.808, 3.73, 9.826], [9.805, 3.195, 15.099], [0.251, 10.36, 11.06], [3.973, 8.956, 5.876], [8.53, 4.307, 11.748], [6.451, 1.424, 6.796], [9.188, 10.155, 11.653], [1.975, 4.617, 12.949], [10.213, 9.863, 7.354], [9.86, 4.959, 11.048], [0.343, 3.895, 10.378], [1.187, 9.284, 5.277], [6.054, 6.178, 9.235], [2.504, 3.109, 13.075], [9.506, 5.06, 7.608], [9.288, 6.037, 10.011], [0.177, 1.883, 14.881], [5.422, 9.258, 8.194], [1.712, 4.614, 7.334], [3.032, 2.526, 6.601], [6.487, 8.022, 6.145], [5.645, 2.652, 6.083], [3.152, 6.838, 9.802], [9.346, 2.083, 6.058], [3.34, 6.514, 8.174], [2.411, 8.58, 6.148], [6.914, 4.845, 7.342], [4.099, 9.349, 12.43], [8.411, 7.38, 7.881], [0.336, 9.403, 9.796], [7.069, 10.097, 12.974], [1.273, 2.559, 10.331], [0.404, 7.352, 8.278], [8.251, 6.157, 5.558], [1.647, 2.975, 7.356], [6.047, 0.08, 5.992], [1.614, 5.991, 12.224], [5.942, 1.275, 8.328], [7.129, 3.435, 11.377], [10.173, 9.781, 5.733], [5.582, 10.489, 9.24], [8.738, 3.546, 5.574], [2.935, 8.429, 10.068], [0.667, 8.96, 8.298], [4.207, 0.181, 10.12], [2.299, 7.164, 13.012], [3.718, 4.117, 18.1], [2.14, 1.787, 18.926], [2.101, 4.405, 22.321], [9.098, 4.399, 22.327], [0.349, 0.264, 22.029], [0.354, 6.989, 23.422], [7.477, 8.334, 19.659], [7.003, 6.497, 18.962], [7.352, 5.514, 22.042], [9.072, 9.475, 13.871], [7.352, 0.265, 22.036], [5.603, 5.845, 23.853], [0.333, 2.985, 21.838], [3.85, 1.736, 23.422], [9.415, 7.215, 19.205], [2.099, 0.596, 23.839], [3.99, 0.927, 16.493], [5.598, 3.033, 23.806], [3.433, 9.099, 17.842], [2.109, 8.289, 23.785], [3.868, 8.238, 21.833], [0.345, 1.737, 23.421], [0.5, 9.684, 18.058], [3.859, 6.991, 23.421], [8.714, 9.371, 15.874], [9.104, 8.286, 23.799], [5.27, 1.788, 18.878], [2.105, 5.849, 23.845], [2.092, 3.035, 23.788], [5.604, 9.65, 22.317], [8.842, 5.376, 18.617], [9.1, 0.591, 23.847], [3.853, 0.265, 22.027], [5.609, 8.287, 23.797], [3.788, 2.825, 19.7], [5.295, 4.519, 14.535], [5.604, 4.4, 22.33], [5.296, 4.312, 20.163], [0.388, 2.991, 19.701], [5.058, 5.731, 16.234], [5.595, 5.08, 18.369], [5.595, 0.59, 23.844], [1.872, 7.067, 19.543], [4.283, 6.724, 18.594], [7.348, 1.737, 23.429], [5.604, 9.068, 20.086], [9.1, 9.65, 22.32], [9.078, 9.521, 20.182], [9.107, 5.843, 23.851], [3.858, 2.986, 21.84], [2.265, 6.444, 16.68], [3.856, 5.513, 22.037], [2.154, 5.43, 18.413], [2.147, 4.165, 20.219], [8.988, 5.366, 16.667], [9.288, 4.224, 20.215], [9.091, 3.034, 23.804], [7.346, 2.984, 21.844], [2.102, 9.654, 22.313], [0.413, 4.479, 18.281], [0.35, 5.511, 22.036], [3.705, 8.327, 19.715], [2.15, 9.529, 20.248], [0.389, 8.517, 19.695], [0.474, 1.272, 16.404], [1.826, 10.144, 11.71], [5.598, 6.453, 13.651], [2.261, 0.234, 17.216], [7.29, 4.045, 18.012], [0.348, 8.236, 21.836], [7.356, 6.99, 23.428], [5.75, 1.547, 17.042], [7.358, 8.235, 21.838], [5.748, 8.458, 13.75], [9.358, 0.392, 17.577], [9.802, 0.797, 14.079], [6.346, 8.865, 15.77], [9.658, 1.647, 18.976], [2.229, 9.021, 13.743], [1.539, 2.174, 14.0], [7.361, 4.72, 14.487], [6.693, 7.047, 11.344], [8.137, 3.709, 16.066], [7.487, 9.133, 16.46], [0.257, 8.741, 13.383], [7.865, 7.757, 13.717], [4.015, 8.333, 14.763], [3.896, 7.431, 16.569], [7.826, 1.503, 16.704], [7.493, 1.875, 11.601], [7.491, 6.0, 12.923], [6.125, 4.195, 12.358], [5.89, 3.169, 15.914], [5.747, 6.619, 10.492], [7.524, 9.405, 17.839], [1.924, 9.754, 15.503]]}, "structure_after_r2SCAN": {"cell_angstrom": [10.5, 10.5, 29.0], "elements": "O O O O O O Si Si Si O O O Si O Si Si Si Si O O O O O Si O O O Si O O Si O O O Si O O O Si O O Si O O O O O Si Si O Si O O O O O Si O O Si O Si O Si Si Si O O Si O O O O Hf Hf O Hf Hf O O Hf O O O Hf O O O O O O O Hf O Hf O O O O O Hf Hf O O O Hf Hf Hf O Hf O Hf O O O Hf O Hf O O O O O Hf O O O O O Hf O O Hf O Hf O O O Hf O O Hf Hf O Zr Zr O O O Zr O O O Zr B O O O Zr O O Zr O O B O O", "tags": "11001100000011010001100001110101101101101100000100001011100001010101011112222112122221212122212121222122211211112112121221211112221211111111221211111111111111111111111", "positions_angstrom": [[10.42, 5.75, 12.249], [4.374, 6.389, 10.801], [2.245, 6.961, 5.934], [9.739, 0.756, 5.147], [0.344, 1.278, 10.878], [6.745, 10.15, 10.261], [4.377, 3.445, 6.715], [8.325, 4.834, 6.495], [2.793, 5.748, 6.862], [3.972, 4.904, 6.083], [1.731, 2.239, 8.785], [9.006, 8.667, 5.475], [3.491, 9.659, 10.922], [4.005, 3.164, 13.675], [6.05, 4.673, 8.723], [7.554, 0.268, 11.497], [5.438, 9.182, 6.551], [8.047, 7.608, 6.272], [8.058, 1.578, 6.918], [2.522, 2.649, 11.394], [1.904, 6.119, 10.612], [2.16, 9.079, 7.684], [0.265, 2.458, 6.724], [9.608, 6.411, 8.506], [4.755, 3.789, 8.275], [6.849, 3.676, 9.731], [9.917, 3.213, 14.961], [0.348, 10.176, 11.24], [3.973, 8.956, 5.876], [8.508, 4.237, 11.665], [6.451, 1.424, 6.796], [9.07, 10.211, 11.45], [2.092, 4.65, 12.934], [10.213, 9.863, 7.354], [9.864, 4.862, 11.011], [0.329, 3.786, 10.365], [1.187, 9.284, 5.277], [6.106, 6.147, 9.323], [2.566, 3.106, 12.985], [9.506, 5.06, 7.608], [9.325, 6.002, 10.012], [0.233, 1.868, 14.752], [5.422, 9.258, 8.194], [1.712, 4.614, 7.334], [3.032, 2.526, 6.601], [6.487, 8.022, 6.145], [5.645, 2.652, 6.083], [3.154, 6.803, 9.808], [9.346, 2.083, 6.058], [3.34, 6.514, 8.174], [2.411, 8.58, 6.148], [6.914, 4.845, 7.342], [4.342, 9.257, 12.25], [8.411, 7.38, 7.881], [0.461, 9.383, 9.824], [7.113, 10.124, 12.941], [1.294, 2.453, 10.352], [0.404, 7.352, 8.278], [8.251, 6.157, 5.558], [1.647, 2.975, 7.356], [6.047, 0.08, 5.992], [1.564, 5.983, 12.238], [5.942, 1.275, 8.328], [7.086, 3.42, 11.294], [10.173, 9.781, 5.733], [5.583, 10.495, 9.205], [8.738, 3.546, 5.574], [3.12, 8.403, 9.994], [0.667, 8.96, 8.298], [4.224, 0.271, 10.026], [2.053, 7.222, 13.078], [3.809, 4.043, 17.867], [2.245, 1.7, 18.639], [2.205, 4.339, 22.069], [9.202, 4.333, 22.075], [0.453, 0.198, 21.778], [0.458, 6.923, 23.17], [7.578, 8.269, 19.434], [7.084, 6.446, 18.723], [7.456, 5.448, 21.79], [9.083, 9.544, 13.615], [7.456, 0.199, 21.784], [5.707, 5.779, 23.602], [0.437, 2.92, 21.586], [3.954, 1.67, 23.17], [9.494, 7.172, 18.98], [2.203, 0.53, 23.587], [4.009, 0.818, 16.152], [5.702, 2.967, 23.555], [3.499, 9.031, 17.583], [2.213, 8.223, 23.534], [3.972, 8.172, 21.582], [0.449, 1.671, 23.169], [0.593, 9.61, 17.816], [3.963, 6.925, 23.17], [8.831, 9.326, 15.637], [9.209, 8.22, 23.547], [5.307, 1.643, 18.551], [2.209, 5.783, 23.593], [2.197, 2.969, 23.536], [5.708, 9.584, 22.066], [8.931, 5.342, 18.382], [9.205, 0.525, 23.595], [3.958, 0.199, 21.776], [5.713, 8.221, 23.545], [3.899, 2.744, 19.446], [5.367, 4.428, 14.414], [5.708, 4.334, 22.078], [5.388, 4.202, 19.909], [0.468, 2.965, 19.468], [5.144, 5.637, 16.081], [5.696, 5.015, 18.139], [5.7, 0.524, 23.593], [1.966, 7.004, 19.307], [4.359, 6.655, 18.374], [7.452, 1.671, 23.177], [5.703, 9.009, 19.828], [9.204, 9.584, 22.068], [9.183, 9.496, 19.897], [9.211, 5.777, 23.599], [3.962, 2.92, 21.589], [2.36, 6.376, 16.45], [3.96, 5.447, 21.785], [2.257, 5.36, 18.187], [2.25, 4.08, 19.961], [9.026, 5.312, 16.439], [9.393, 4.179, 19.969], [9.196, 2.968, 23.553], [7.45, 2.918, 21.592], [2.206, 9.589, 22.062], [0.504, 4.438, 18.037], [0.454, 5.445, 21.784], [3.803, 8.281, 19.47], [2.248, 9.475, 19.993], [0.492, 8.445, 19.463], [0.549, 1.235, 16.246], [2.143, 10.219, 11.62], [5.738, 6.399, 13.678], [2.31, 0.218, 17.022], [7.402, 3.973, 17.834], [0.452, 8.17, 21.584], [7.46, 6.925, 23.177], [5.801, 1.334, 16.739], [7.462, 8.169, 21.587], [5.842, 8.406, 13.54], [9.411, 0.284, 17.465], [9.777, 0.828, 13.971], [6.434, 8.957, 15.544], [9.744, 1.611, 18.773], [2.413, 9.098, 13.552], [1.581, 2.137, 13.849], [7.434, 4.584, 14.314], [6.576, 7.157, 11.416], [8.21, 3.599, 15.914], [7.602, 9.124, 16.218], [0.328, 9.203, 12.642], [8.043, 7.731, 13.539], [4.1, 8.342, 14.575], [3.974, 7.361, 16.362], [7.92, 1.408, 16.504], [7.349, 1.865, 11.567], [7.582, 5.954, 12.866], [6.087, 4.253, 12.214], [5.975, 3.035, 15.74], [5.703, 6.592, 10.557], [7.633, 9.336, 17.607], [1.845, 9.707, 15.238]]}, "run_times": ["melt and quench of 2 cells with the learned potential PET-MAD, 64 runs (167 atoms): 2,121 to 6,222 s each on 4 vCPUs (AMD EPYC, Intel Xeon).", "r²SCAN relaxation, 128 runs (167 atoms): 126 to 1,137 s each on 16 vCPUs (AMD EPYC, Intel Xeon).", "HSE06 single point, 4 runs (167 atoms): 639 to 1,405 s each on 16 vCPUs (AMD EPYC, Intel Xeon)."]}